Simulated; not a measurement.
{"formula": "FeGa2GeO6", "space_group": "C2/c", "property": "Bader charges", "method": {"name": "r²SCAN+U (U = 2.5 eV on Fe), with Bader's analysis of the density", "program": "our DFT code", "known_error": "In our tests on over 100 crystals, our DFT code's and VASP's mean charges of an element differed by 0.01 e in the median, and by about 0.3 e at most, in perchlorates, where our DFT code's match a calculation with all the electrons."}, "notes": ["A Bader charge is not an oxidation state: in a salt it's usually smaller, and in an alloy it also counts how the atoms share the space.", "Our own script averages the atoms' charges, and gives any maximum of the density on a bond between two like atoms of a non-metal or metalloid to those atoms.", "The remaining notes are on the crystal's structure and ground state.", "In our tests on oxides, the gap in r²SCAN with a U missed measured ones by 0.5 eV on average, and was about as often too wide as too narrow.", "r²SCAN+U can choose the wrong magnetic order, or give one to a crystal that really has none."], "caution": "The crystal's structure or ground state is in some doubt; see the notes after the results.", "values": {"mean_charges_e": {"Fe": 1.48, "Ga": 1.95, "Ge": 2.57, "O": -1.32}, "mean_basin_volumes_Å3": {"Fe": 9.4, "Ga": 8.6, "Ge": 6.1, "O": 12.4}}, "structure": {"cell": {"a": 9.364, "b": 8.899, "c": 5.169, "beta": 97.28}, "sites": [["Fe", "4e", 0, 0.0843, 0.25], ["Ga", "8f", 0.186, 0.4023, 0.2931], ["Ge", "4e", 0, 0.7315, 0.25], ["O", "8f", 0.1028, 0.2572, 0.0789], ["O", "8f", 0.1165, 0.1073, 0.6374], ["O", "8f", 0.129, 0.4151, 0.6289]], "relaxed_in": "r²SCAN+U (U = 2.5 eV on Fe)", "starting_structure": "a calculated one from the Alexandria database"}, "ground_state": {"method": "r²SCAN+U", "program": "our DFT code", "energy_above_hull_meV_per_atom": 30, "magnetic_order": "antiferromagnetic", "kind_of_order_is_decided_in_this_method": false}, "notes_on_the_results": {"notes": ["The remaining notes are on the crystal's structure and ground state.", "The magnetic order is undecided, since the lowest states are too close to rank with confidence.", "The gap depends on the order: in r²SCAN+U and on the same k-points, another state, with a net moment of 4.0 μB per formula unit, has a gap that is 0.05 eV narrower."]}, "run_times": {"this_property": ["Our DFT code, r²SCAN+U single point with Bader charges (40 atoms, 96 k-points, spin-polarised): 64 s on 16 vCPUs (AMD EPYC)."]}}